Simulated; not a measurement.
{"formula": "TiV2As3", "space_group": "Pmc2_1", "property": "Bader charges", "method": {"name": "r²SCAN, with Bader's analysis of the density", "program": "our DFT code", "known_error": "In our tests on over 100 crystals, our DFT code's and VASP's mean charges of an element differed by 0.01 e in the median, and by about 0.3 e at most, in perchlorates, where our DFT code's match a calculation with all the electrons."}, "notes": ["Sites are numbered by element in the order of the structure's list, and are given only where an element's atoms differ by 0.05 e or more.", "A Bader charge is not an oxidation state: in a salt it's usually smaller, and in an alloy it also counts how the atoms share the space.", "Our own script averages the atoms' charges, and gives any maximum of the density on a bond between two like atoms of a non-metal or metalloid to those atoms.", "Electrons between the atoms, as in an electride, count as an atom's unless the density has a maximum there.", "The remaining notes are on the crystal's structure and ground state.", "r²SCAN can give a metal moments that are too large, or that the real one lacks, and can choose the wrong order."], "structure": {"cell": {"a": 3.394, "b": 9.7, "c": 5.966}, "sites": [["Ti", "2a", 0, 0.1133, 0], ["V", "2a", 0, 0.2213, 0.4855], ["V", "2b", 0.5, 0.4694, 0.4977], ["As", "2a", 0, 0.3817, 0.7943], ["As", "2b", 0.5, 0.0674, 0.6716], ["As", "2b", 0.5, 0.2876, 0.1903]], "relaxed_in": "r²SCAN", "starting_structure": "a calculated one from the Alexandria database"}, "values": {"mean_charges_e": {"Ti": 1.42, "V": 1.05, "As": -1.17}, "charges_of_unlike_sites_e": {"V1": 1.02, "V2": 1.08, "As1": -1.08, "As2": -1.28, "As3": -1.16}, "mean_basin_volumes_Å3": {"Ti": 10.6, "V": 11.1, "As": 21.8}}, "ground_state": {"method": "r²SCAN", "program": "our DFT code", "energy_above_hull_meV_per_atom": 96, "magnetic_order": "antiferromagnetic"}, "run_times": {"this_property": ["Our DFT code, r²SCAN single point with Bader charges (24 atoms, 240 k-points, spin-polarised): 76 s on 16 vCPUs (AMD EPYC)."]}}